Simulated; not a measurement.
{"material": "amorphous SiO₂/largely crystalline HfO₂ with an oxide layer of 50% Lu and 50% Ti", "family": "dipole layers between amorphous silica and largely crystalline hafnia", "design": {"dopant": "Lu", "codopant": "Ti", "share": 50}, "added_cations_1e14_per_cm2": {"Lu": 3.63, "Ti": 3.63}, "method": "Learned potentials made this structure. NEP89 quenched the two films, and PET-MAD relaxed them, and then, with every mass set to 25 u, melted the middle of the stack at 5000 K, held it at 3200 K for 4.5 ps, cooled it to 1400 K in 9 ps and then to 100 K, and relaxed it. r²SCAN at 500 eV (PAW, Γ point, dipole correction) then relaxed it for up to 12 steps, towards 0.12 eV/Å. Atoms tagged 0 stayed where the potentials put them, and those tagged 2 moved as one body. The undoped stacks' and crystalline oxides' values were calculated beforehand in the DFT code, with the same PAW files. A threshold shift is the vacuum step of a blank, which is the same stack with a layer of HfO₂, less this stack's.", "check_against_measurements": "This method missed its check: for six elements, differences between mean shifts were 0.32 V off, where 0.25 was allowed and predicting no change gives 0.44. That supports a large change's direction, and not its size. The other quantities are unchecked. No measured shift was compared for Lu. Measured with Ti alone, in other stacks: about +0.25 V for 1 nm of its oxide (Maeng et al., Applied Physics Letters 96, 082905, 2010).", "limits": "There is no silicon channel, gate metal or fixed charge, and the layer was put at the interface by hand. The potentials have no explicit long-range electrostatics. PET-MAD's energies favour large dipoles more than r²SCAN's do, so it probably exaggerates differences between layers. The slab's free faces can set its gap. The melt's height is fixed by an assumed volume for each oxide, which the added thickness mostly repeats.", "note": "This is one small glass. Its step scatters from glass to glass by 0.6 to 1.2 V, depending on the layer, so only the mean of many is a prediction. A state's shares are as the DFT code divides it among the atoms, and another division would give other shares.", "zero_of_the_shifts": "The blank only adds HfO₂ to HfO₂, which should shift nothing, yet its vacuum step lies 0.26 ± 0.05 V from that of the stack with no layer, for an unknown cause. So the zero of these shifts is unsure by about that much, and those from the blank were mostly more negative than the measured ones. This layer's mean shift is negative from the blank and positive from the stack with no layer, so the calculation doesn't show which way it moves a threshold.", "threshold_shift_of_all_cells_V": {"mean": -0.128, "standard_error": 0.069, "cells": 127, "mean_from_the_stack_with_no_layer": 0.135}, "r2SCAN": {"vacuum_step_hafnia_less_silica_eV": -1.724, "slab_gap_eV": 2.739, "highest_filled_state_shares": {"Si": 0.03, "O": 0.92, "Hf": 0.0, "Lu": 0.04, "Ti": 0.0}, "lowest_empty_state_shares": {"Si": 0.0, "O": 0.2, "Hf": 0.03, "Lu": 0.0, "Ti": 0.76}, "threshold_shift_V": 0.763, "largest_force_left_eV_per_angstrom": 0.059, "dopants": {"Lu": {"effective_coordination_number": 5.21, "oxygen_bond_angstrom": 2.216, "share_of_its_oxygens_on_Si": 0.29, "share_of_its_oxygens_on_Hf": 0.71}, "Ti": {"effective_coordination_number": 4.65, "oxygen_bond_angstrom": 1.908, "share_of_its_oxygens_on_Si": 0.16, "share_of_its_oxygens_on_Hf": 0.74}}, "Si_O_Si_bridges": 43, "oxygens_on_one_Si": 10, "O_O_bonds": 0}, "structure_from_the_learned_potentials": {"cell_angstrom": [10.5, 10.5, 29.0], "elements": "Si O Si O O Si Si O Si O O O O Si O Si O O O O Si O Si O O Si Si Si O O O O Si O O Si O O O Si O O O Si O Si O O O O O O O Si Si O O O O O O O Si Si Si O Si O O Si O O Hf Hf Hf Hf Hf O O O Hf Hf O Hf Hf O O O O O O Hf O O O O O O Hf Hf O Hf O O O O O O Hf O O O Hf O Hf O Hf Hf O O O O O Hf O Hf O O O O O Hf Hf O Hf Hf O O O O O O O O Lu O O O O O O Lu O O O Ti Lu Ti Ti Ti O O O O Lu O", "tags": "1111001010010000000001011110000101010010101000101011001100011111111100112221222221112211211212121111121211121212221211212212121212211221211121221111111111111111111111", "positions_angstrom": [[6.812, 4.72, 9.042], [6.053, 0.997, 12.213], [1.753, 0.451, 13.316], [1.419, 9.892, 14.477], [0.617, 8.298, 5.737], [5.634, 7.336, 8.417], [4.053, 3.381, 10.387], [6.863, 6.361, 8.867], [0.165, 8.905, 11.73], [8.092, 10.269, 7.813], [0.619, 5.64, 5.872], [5.124, 8.02, 9.765], [3.835, 1.949, 5.246], [0.667, 4.243, 6.703], [4.625, 6.351, 7.591], [8.202, 0.136, 6.219], [4.425, 3.103, 7.488], [7.179, 9.641, 5.407], [0.771, 4.534, 8.301], [8.822, 2.155, 8.447], [4.677, 1.736, 8.326], [5.357, 4.205, 9.745], [8.435, 2.931, 7.08], [2.732, 8.882, 9.21], [2.49, 5.56, 12.876], [2.04, 6.734, 11.859], [4.455, 1.004, 11.951], [1.352, 7.004, 6.333], [7.817, 1.752, 6.096], [5.42, 7.312, 5.245], [9.778, 3.491, 6.38], [0.265, 8.633, 10.107], [3.579, 0.453, 5.89], [6.995, 3.36, 14.863], [2.006, 3.444, 6.27], [3.834, 8.759, 10.389], [9.753, 10.49, 5.738], [1.272, 7.04, 7.966], [3.297, 7.705, 11.496], [5.799, 8.831, 5.811], [4.255, 10.223, 10.922], [2.869, 7.014, 5.784], [4.244, 2.68, 11.845], [7.788, 0.97, 8.862], [6.238, 1.427, 8.65], [0.658, 9.84, 6.234], [7.923, 4.27, 10.091], [2.009, 0.063, 5.68], [10.412, 3.92, 10.777], [0.725, 9.852, 7.844], [7.936, 0.464, 10.412], [9.208, 8.705, 12.323], [3.978, 0.544, 7.468], [3.627, 3.347, 6.092], [8.862, 3.863, 11.327], [0.94, 10.355, 12.01], [5.976, 8.555, 7.404], [4.214, 4.76, 5.493], [7.401, 4.099, 7.603], [6.806, 7.135, 14.291], [0.977, 7.722, 12.544], [3.841, 1.946, 9.64], [6.403, 7.12, 15.917], [1.113, 4.634, 9.909], [7.67, 0.957, 11.968], [2.62, 4.072, 10.182], [1.205, 8.559, 8.795], [6.802, 5.544, 16.375], [4.566, 9.791, 5.329], [4.319, 6.324, 5.989], [8.431, 2.419, 11.957], [1.306, 6.124, 10.529], [6.928, 4.402, 22.223], [9.515, 2.649, 23.322], [4.265, 9.652, 23.314], [0.228, 6.141, 16.144], [9.517, 9.649, 23.319], [8.368, 0.903, 23.747], [5.519, 6.15, 21.738], [2.797, 6.151, 21.934], [1.681, 4.402, 22.226], [2.666, 4.342, 18.54], [4.091, 4.406, 20.038], [10.385, 2.69, 19.628], [9.514, 6.148, 23.321], [5.559, 4.405, 23.698], [6.927, 6.562, 18.871], [1.398, 4.46, 20.126], [0.309, 7.904, 23.688], [1.371, 7.887, 20.115], [8.844, 2.708, 18.232], [1.682, 7.903, 22.218], [7.243, 0.783, 16.578], [8.367, 4.402, 23.75], [4.241, 5.651, 17.946], [0.308, 4.398, 23.695], [2.99, 3.713, 15.565], [1.326, 2.75, 18.212], [0.553, 10.07, 16.232], [2.711, 0.931, 18.362], [3.988, 9.796, 18.026], [6.93, 7.897, 22.219], [10.126, 1.316, 15.874], [2.794, 2.654, 21.938], [6.642, 1.06, 19.908], [3.901, 2.721, 18.0], [9.386, 4.549, 19.835], [0.27, 2.644, 21.74], [5.3, 2.738, 19.602], [8.049, 6.148, 21.928], [4.579, 7.719, 19.63], [5.516, 2.66, 21.738], [6.932, 0.902, 22.22], [2.794, 9.653, 21.926], [0.172, 9.601, 19.602], [5.558, 0.904, 23.686], [8.012, 0.765, 18.354], [5.165, 9.775, 19.605], [8.368, 7.895, 23.747], [0.369, 4.146, 15.775], [8.044, 2.654, 21.933], [3.118, 7.906, 23.745], [9.5, 0.836, 19.85], [4.265, 2.654, 23.324], [9.359, 9.693, 17.873], [1.679, 0.902, 22.22], [6.98, 9.281, 18.882], [3.118, 0.9, 23.745], [4.997, 7.704, 16.304], [0.267, 9.653, 21.734], [5.559, 7.902, 23.691], [7.496, 5.179, 14.194], [7.89, 4.618, 18.424], [3.118, 4.405, 23.755], [4.266, 6.153, 23.324], [0.145, 6.229, 19.61], [5.517, 9.648, 21.731], [9.183, 6.082, 14.794], [2.143, 1.076, 16.392], [6.652, 4.412, 20.11], [0.274, 6.147, 21.741], [1.475, 6.02, 18.022], [0.308, 0.897, 23.694], [8.041, 9.649, 21.937], [8.763, 8.207, 14.282], [8.456, 4.879, 12.516], [9.35, 7.899, 19.718], [2.284, 6.531, 15.652], [1.471, 9.615, 17.99], [3.367, 0.598, 13.086], [10.381, 8.184, 15.778], [5.247, 3.803, 16.205], [8.164, 0.304, 13.378], [6.381, 3.299, 17.938], [4.14, 1.021, 19.896], [3.153, 5.304, 14.567], [3.348, 7.667, 17.514], [8.139, 7.996, 18.256], [5.222, 5.997, 19.613], [1.279, 2.555, 15.55], [4.928, 5.228, 14.556], [1.483, 0.809, 20.031], [1.279, 1.963, 13.818], [7.654, 8.069, 16.438], [8.202, 1.626, 15.01], [9.366, 6.151, 17.779]]}, "structure_after_r2SCAN": {"cell_angstrom": [10.5, 10.5, 29.0], "elements": "Si O Si O O Si Si O Si O O O O Si O Si O O O O Si O Si O O Si Si Si O O O O Si O O Si O O O Si O O O Si O Si O O O O O O O Si Si O O O O O O O Si Si Si O Si O O Si O O Hf Hf Hf Hf Hf O O O Hf Hf O Hf Hf O O O O O O Hf O O O O O O Hf Hf O Hf O O O O O O Hf O O O Hf O Hf O Hf Hf O O O O O Hf O Hf O O O O O Hf Hf O Hf Hf O O O O O O O O Lu O O O O O O Lu O O O Ti Lu Ti Ti Ti O O O O Lu O", "tags": "1111001010010000000001011110000101010010101000101011001100011111111100112221222221112211211212121111121211121212221211212212121212211221211121221111111111111111111111", "positions_angstrom": [[6.821, 4.727, 9.028], [6.169, 1.044, 12.192], [1.9, 0.736, 13.161], [1.507, 10.263, 14.366], [0.617, 8.298, 5.737], [5.634, 7.336, 8.417], [4.074, 3.444, 10.341], [6.863, 6.361, 8.867], [0.299, 9.124, 11.643], [8.092, 10.269, 7.813], [0.619, 5.64, 5.872], [5.164, 8.026, 9.774], [3.835, 1.949, 5.246], [0.667, 4.243, 6.703], [4.625, 6.351, 7.591], [8.202, 0.136, 6.219], [4.425, 3.103, 7.488], [7.179, 9.641, 5.407], [0.771, 4.534, 8.301], [8.822, 2.155, 8.447], [4.677, 1.736, 8.326], [5.349, 4.261, 9.681], [8.435, 2.931, 7.08], [2.828, 8.921, 9.098], [2.504, 5.72, 12.793], [2.013, 6.88, 11.788], [4.588, 1.089, 11.859], [1.352, 7.004, 6.333], [7.817, 1.752, 6.096], [5.42, 7.312, 5.245], [9.778, 3.491, 6.38], [0.405, 8.699, 10.078], [3.579, 0.453, 5.89], [7.145, 3.897, 14.74], [2.006, 3.444, 6.27], [3.889, 8.843, 10.322], [9.753, 10.49, 5.738], [1.272, 7.04, 7.966], [3.269, 7.852, 11.437], [5.799, 8.831, 5.811], [4.375, 10.296, 10.837], [2.869, 7.014, 5.784], [4.415, 2.769, 11.776], [7.788, 0.97, 8.862], [6.238, 1.427, 8.65], [0.658, 9.84, 6.234], [7.896, 4.212, 10.09], [2.009, 0.063, 5.68], [10.431, 3.98, 10.771], [0.725, 9.852, 7.844], [8.027, 0.566, 10.423], [9.3, 9.083, 12.13], [3.978, 0.544, 7.468], [3.627, 3.347, 6.092], [8.891, 3.968, 11.32], [1.124, 10.554, 11.869], [5.976, 8.555, 7.404], [4.214, 4.76, 5.493], [7.401, 4.099, 7.603], [6.884, 7.685, 14.082], [0.984, 7.895, 12.507], [3.824, 1.989, 9.629], [6.467, 7.684, 15.698], [1.13, 4.69, 9.898], [7.777, 1.037, 11.968], [2.638, 4.138, 10.187], [1.284, 8.576, 8.747], [6.88, 6.127, 16.175], [4.566, 9.791, 5.329], [4.319, 6.324, 5.989], [8.498, 2.54, 12.076], [1.291, 6.197, 10.494], [7.146, 5.014, 21.978], [9.733, 3.261, 23.077], [4.483, 10.264, 23.07], [0.342, 6.688, 15.873], [9.735, 10.261, 23.074], [8.586, 1.515, 23.502], [5.737, 6.762, 21.494], [3.015, 6.763, 21.689], [1.899, 5.014, 21.981], [2.838, 4.931, 18.282], [4.268, 5.002, 19.797], [10.582, 3.302, 19.398], [9.732, 6.76, 23.076], [5.777, 5.017, 23.453], [7.105, 7.176, 18.67], [1.6, 5.07, 19.88], [0.526, 8.516, 23.443], [1.579, 8.483, 19.871], [9.055, 3.323, 18.005], [1.899, 8.514, 21.973], [7.421, 1.396, 16.369], [8.585, 5.014, 23.505], [4.392, 6.274, 17.736], [0.526, 5.01, 23.451], [3.165, 4.229, 15.448], [1.506, 3.342, 17.989], [0.633, 10.608, 16.074], [2.908, 1.521, 18.119], [4.182, 10.406, 17.783], [7.148, 8.509, 21.975], [10.273, 1.886, 15.592], [3.012, 3.266, 21.693], [6.832, 1.667, 19.684], [4.09, 3.296, 17.776], [9.574, 5.156, 19.623], [0.488, 3.256, 21.495], [5.478, 3.339, 19.383], [8.267, 6.76, 21.683], [4.754, 8.34, 19.408], [5.733, 3.272, 21.494], [7.149, 1.514, 21.975], [3.012, 10.265, 21.682], [0.359, 10.195, 19.374], [5.775, 1.516, 23.442], [8.201, 1.398, 18.138], [5.355, 10.378, 19.37], [8.586, 8.507, 23.502], [0.578, 4.689, 15.45], [8.262, 3.266, 21.688], [3.336, 8.518, 23.5], [9.696, 1.444, 19.627], [4.483, 3.266, 23.079], [9.536, 10.324, 17.642], [1.897, 1.514, 21.975], [7.186, 9.888, 18.689], [3.336, 1.512, 23.501], [5.055, 8.277, 16.039], [0.485, 10.265, 21.489], [5.777, 8.514, 23.446], [7.553, 5.705, 14.005], [8.072, 5.204, 18.217], [3.335, 5.017, 23.51], [4.484, 6.764, 23.079], [0.33, 6.828, 19.366], [5.735, 10.26, 21.486], [9.25, 6.584, 14.595], [2.247, 1.63, 16.171], [6.835, 5.022, 19.879], [0.492, 6.759, 21.496], [1.626, 6.602, 17.771], [0.526, 1.509, 23.449], [8.259, 10.261, 21.693], [8.804, 8.785, 14.124], [8.516, 5.091, 12.408], [9.552, 8.5, 19.467], [2.394, 7.08, 15.412], [1.658, 10.149, 17.759], [3.519, 0.723, 13.008], [10.423, 8.718, 15.64], [5.412, 4.308, 16.014], [8.249, 0.451, 13.434], [6.582, 3.864, 17.739], [4.328, 1.616, 19.674], [3.284, 5.785, 14.438], [3.447, 8.281, 17.304], [8.296, 8.573, 18.022], [5.381, 6.608, 19.379], [1.411, 3.048, 15.241], [5.076, 5.713, 14.33], [1.689, 1.392, 19.781], [1.498, 2.303, 13.543], [7.702, 8.641, 16.251], [8.347, 2.158, 14.739], [9.512, 6.712, 17.546]]}, "run_times": ["melt and quench of 2 cells with the learned potential PET-MAD, 64 runs (166 atoms): 2,174 to 5,168 s each on 4 vCPUs (AMD EPYC, Intel Xeon).", "r²SCAN relaxation, 128 runs (166 atoms): 127 to 1,199 s each on 16 vCPUs (AMD EPYC, Intel Xeon).", "HSE06 single point, 3 runs (166 atoms): 508 to 997 s each on 16 vCPUs (AMD EPYC, Intel Xeon)."]}